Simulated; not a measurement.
{"formula": "AuVS2", "space_group": "P6_3/mmc", "property": "orbital make-up of the electronic states", "method": {"name": "r²SCAN, with Löwdin's projections of the states", "program": "our DFT code", "known_error": "In our tests on 61 crystals, our DFT code and VASP agreed within 0.05 eV on a centre and 1 point on a share nine times in ten, but another choice of orbitals often changes a share by 10 to 60% of itself, and typically moves a centre by 0.1 eV, or by 0.3 for an early metal's d and 0.7 for a metal's p."}, "notes": ["Our DFT code projects the states on free atoms' orbitals, made orthogonal by Löwdin's method, and our own script averages over energy, so counts and shares are approximate.", "A shell's centre is the mean energy of the middle 80% of its filled states, over all its element's atoms, and its marks are the means around their 10% and 90% points. Its count includes its share of the bonds, so a formally empty shell has one too.", "Energies are from the valence-band top, and states are counted down to −12 eV, or −17 for V 3d and S 3p. A shell may have gaps between its marks, so its centre is a mean and needn't be a level. Weight in a distant band can pull a mark far out, and the centre too.", "The shares of the highest filled and the lowest empty state are means over any states that are degenerate with them. Those within 0.3 eV can differ, since a flatter band nearby can outweigh that state.", "The rest of the states lies in shells that aren't named, such as most elements' outer s, or in no orbital, as between the atoms. Most metals' empty p shells aren't projected on, so their neighbours' counts and shares take in part of that weight.", "These states are calculated without spin–orbit coupling, which would split Au 5d.", "The remaining notes are on the crystal's structure and ground state.", "The ground state leaves out spin–orbit coupling, which may narrow its gap.", "r²SCAN can choose the wrong magnetic order, or give one to a crystal that really has none."], "caution": "The crystal's structure or ground state is in some doubt; see the notes after the results.", "values": {"filled_shells": {"Au 5d": {"electrons_per_atom": 9.6, "centre_eV": -3.98, "lower_mark_eV": -5.8, "upper_mark_eV": -2.3}, "V 3d": {"electrons_per_atom": 3.9, "centre_eV": -2.36, "lower_mark_eV": -6.9, "upper_mark_eV": -0.3}, "S 3p": {"electrons_per_atom": 4.5, "centre_eV": -4.39, "lower_mark_eV": -7.0, "upper_mark_eV": -2.2}}, "shares_within_0.3_eV_of_the_valence_band_top_percent": {"V 3d": 80, "S 3p": 11, "Au 5d": 2, "the rest": 7}, "shares_within_0.3_eV_of_the_conduction_band_bottom_percent": {"V 3d": 52, "S 3p": 15, "Au 5d": 6, "the rest": 27}, "shares_of_the_highest_filled_state_percent": {"V 3d": 86, "S 3p": 10, "Au 5d": 1, "the rest": 2}, "shares_of_the_lowest_empty_state_percent": {"V 3d": 47, "S 3p": 16, "Au 5d": 8, "the rest": 29}}, "structure": {"cell": {"a": 3.252, "c": 14.995}, "sites": [["Au", "2a", 0, 0, 0], ["V", "2c", "1/3", "2/3", 0.25], ["S", "4e", 0, 0, 0.1552]], "relaxed_in": "r²SCAN", "starting_structure": "a calculated one from the Alexandria database"}, "ground_state": {"method": "r²SCAN", "program": "our DFT code", "energy_above_hull_meV_per_atom": 0, "magnetic_order": "antiferromagnetic"}, "notes_on_the_results": {"notes": ["The remaining notes are on the crystal's structure and ground state.", "In its magnetic order, a distortion strains the crystal by up to 0.4% and shifts atoms by up to 0.02 Å, which is averaged out in the structure that is given.", "Calculated moments can open a gap as narrow as this crystal's in one that is really a metal, as r²SCAN's do in TaSe₂, though a real gap may also be wider.", "A further run with spin–orbit coupling ended with markedly other moments than the ground state's, which may or may not be the coupling's doing."]}, "run_times": {"this_property": ["Our DFT code, r²SCAN single point with density of states (16 atoms, 135 k-points, 680-point k-mesh for the density of states, spin-polarised): 79 s on 16 vCPUs (AMD EPYC)."]}}